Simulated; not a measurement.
{"formula": "InTe", "space_group": "R3m", "property": "point defect", "of": {"defect": "As on Te's site", "site": ["Te", "3a", 0, 0, 0.4894]}, "method": {"name": "HSE06 supercell at one k-point, with the atoms held where r²SCAN+rVV10 left them after a search in PBEsol, and corrected for its size", "program": "VASP 6.6.1, with our DFT code for the band gap and the permittivities, and pydefect 0.10.1 for the correction"}, "notes": ["Only the nearest neighbours are listed, so longer bonds may be left out.", "A shallow level's depth isn't the hybrid's own, since the model takes its mass and permittivity from the study in r²SCAN.", "The remaining notes are on the crystal's structure and ground state.", "Without spin–orbit coupling, a narrow gap in r²SCAN+rVV10 of a compound of Sb, Te, Hg or Tl can be too wide as well as too narrow."], "caution": "Some of these results are doubtful; see the notes after them.", "values": {"host_band_gap_eV": 1.02, "stable_charges": [0, -1], "transition_levels": [{"charges": "0/-1", "above_valence_band_eV": 0.03, "below_conduction_band_eV": 0.99, "kind": "shallow acceptor"}]}, "structure": {"cell": {"a": 4.312, "c": 26.659}, "sites": [["In", "3a", 0, 0, 0], ["In", "3a", 0, 0, 0.1042], ["Te", "3a", 0, 0, 0.2816], ["Te", "3a", 0, 0, 0.4894]], "relaxed_in": "r²SCAN+rVV10", "starting_structure": "a calculated one from the Open Quantum Materials Database"}, "ground_state": {"method": "r²SCAN+rVV10", "program": "our DFT code", "energy_above_hull_meV_per_atom": 0, "magnetic_order": "none"}, "notes_on_the_results": {"notes": ["Charges from +1 to −1 were calculated, in a supercell of 48 atoms whose images lie 12.6 Å apart. There, at one mean-value k-point, away from Γ, VASP relaxed nine defect structures with PBEsol, and then, with r²SCAN+rVV10, the best at each charge that the defect held. A relaxation stops, often at its first step in the second functional, once it is predicted to gain under 4 meV more in the first or 8 meV in the second, and that gain is counted. One that runs out of steps may have up to 50 meV left. The size correction (after Kumagai and Oba) uses a static permittivity of 8.7 to 11.7 by axis. Of two sites it is on the one that is lowest at a charge of −1, by 0.01 eV in PBEsol. Its other charges were started only there, and on another site its levels may differ.", "VASP then ran HSE06 on two of the defect's structures and on the perfect cell, with the atoms held. Those are the states that were stable in r²SCAN or might become so, and the hybrid hasn't tested any other charge. The valence-band top is the perfect cell's highest level, moved by r²SCAN's step from its k-point to the true top, and the gap of 1.0 eV is HSE06's by our DFT code. These values leave out spin–orbit coupling, which narrows the ground state's gap by 0.10 eV.", "As the Fermi level rises through the gap, the defect's charge goes from 0 to −1. (0/−1) is shallow: no deeper state of its hole was found, and a hydrogen-like model with a calculated band mass of 0.23 free-electron masses binds it by roughly 0.028 eV. No positive state was found to be stable in the gap.", "Counting from the valence-band top, the study from r²SCAN+rVV10's energies, in the same gap, has (0/−1) shallow, about 0.028 eV from the valence-band top by a hydrogen-like model.", "At a charge of −1, it has 3 In at 2.64 Å, where Te had 3 In at 2.85 Å.", "In HSE06 some of the charge is in a band at a charge of 0, so that state is left out.", "These further numbers aren't settled. A state at a charge of 0 isn't counted, since some of the charge is in a band. If it is counted, then by HSE06's own states, at 0 and −1, (0/−1) lies 0.13 eV above the valence-band top. The energy of so spread a hole depends on the cell. At its one k-point, the perfect crystal's highest filled level lies 0.19 eV below the valence-band top, and the hole gains up to 0.08 eV by exchange with itself."], "on_the_method": {"known_error": "Only two deep acceptors' levels were checked, which were 0.06 and 0.13 eV deeper than measured."}}, "run_times": {"this_property": ["Our DFT code, r²SCAN single point, 2 runs (4 atoms): 6 s (81 k-points) and 9 s (338 k-points) on 4 vCPUs (AMD EPYC).", "Our DFT code, r²SCAN single point with band energies, 2 runs (4 atoms, 196 k-points): 8 s (bands at 9 k-points) and 13 s (bands at 88 k-points) on 4 vCPUs (AMD EPYC).", "Our DFT code, HSE06 single point with band energies (4 atoms, 100 k-points, bands at 2 k-points): 32 s on 16 vCPUs (AMD EPYC).", "Our DFT code, r²SCAN single point with band energies (4 atoms, 196 k-points, bands at 4 k-points): 9 s on 4 vCPUs (Intel Xeon).", "Our DFT code, r²SCAN DFPT Γ-point phonons, permittivity and Born charges with their ground state (4 atoms, 338 k-points, further k-points of its own for the field's response): 52 s on 16 vCPUs (AMD EPYC).", "pydefect, finite-size charge corrections, 9 runs: 2 to 3 s each on 4 vCPUs (AMD EPYC), summing to 19 s.", "Its runs, timed or not, include those on the perfect crystal, and the semilocal search for the defect's structures."]}}